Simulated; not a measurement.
{"formula": "RbAgPuBr6", "space_group": "P-31c", "property": "Bader charges", "method": {"name": "r²SCAN+U (U = 1 eV on Pu), with Bader's analysis of the density", "program": "our DFT code", "known_error": "In our tests on over 100 crystals, our DFT code's and VASP's mean charges of an element differed by 0.01 e in the median, and by about 0.3 e at most, in perchlorates, where our DFT code's match a calculation with all the electrons."}, "notes": ["A Bader charge is not an oxidation state: in a salt it's usually smaller, and in an alloy it also counts how the atoms share the space.", "Our own script averages the atoms' charges, and gives any maximum of the density on a bond between two like atoms of a non-metal or metalloid to those atoms.", "The values leave out spin–orbit coupling.", "The remaining notes are on the crystal's structure and ground state.", "An order of f orbitals can distort a crystal far more here than it really does.", "The ground state's two gaps alone don't show whether spin–orbit coupling has inverted the bands.", "r²SCAN+U can choose the wrong magnetic order, or give one to a crystal that really has none."], "caution": "The crystal's structure or ground state is in some doubt; see the notes after the results.", "structure": {"cell": {"a": 7.233, "c": 15.463}, "sites": [["Rb", "2b", 0, 0, 0], ["Ag", "2c", "1/3", "2/3", 0.25], ["Pu", "2d", "2/3", "1/3", 0.25], ["Br", "12i", 0.0106, 0.3649, 0.6458]], "relaxed_in": "r²SCAN+U (U = 1 eV on Pu)", "starting_structure": "a calculated one from the Alexandria database"}, "values": {"mean_charges_e": {"Rb": 0.88, "Ag": 0.56, "Pu": 2.13, "Br": -0.59}, "mean_basin_volumes_Å3": {"Rb": 30.1, "Ag": 20.3, "Pu": 19.4, "Br": 40.7}}, "ground_state": {"method": "r²SCAN+U", "program": "our DFT code", "energy_above_hull_meV_per_atom": 25, "magnetic_order": "ferromagnetic", "kind_of_order_is_decided_in_this_method": false}, "notes_on_the_results": {"notes": ["The basins leave out 10% of the cell, where the density is under 0.001 electrons per bohr³.", "The remaining notes are on the crystal's structure and ground state.", "The ground state's moments on plutonium are the spins alone, without the orbital moments that spin–orbit coupling brings. The real moments on plutonium, and their order, may be quite different, or they may vanish.", "The magnetic order is undecided, since the lowest states are too close to rank with confidence. The spins lie 7.2 Å or more apart and hardly couple, so they would be paramagnetic at all but the lowest temperatures.", "An order of the f orbitals strains the crystal by up to 1.1% and shifts atoms by up to 0.05 Å, which is averaged out in the structure that is given."]}, "run_times": {"this_property": ["Our DFT code, r²SCAN+U single point with Bader charges (18 atoms, 60 k-points, spin-polarised): 53 s on 16 vCPUs (AMD EPYC)."]}}